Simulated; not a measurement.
{"material": "amorphous SiO₂/largely crystalline HfO₂ with an oxide layer of 50% Ca and 50% Zr", "family": "dipole layers between amorphous silica and largely crystalline hafnia", "design": {"dopant": "Zr", "codopant": "Ca", "share": 50}, "added_cations_1e14_per_cm2": {"Ca": 3.63, "Zr": 3.63}, "method": "Learned potentials made this structure. NEP89 quenched the two films, and PET-MAD relaxed them, and then, with every mass set to 25 u, melted the middle of the stack at 5000 K, held it at 3200 K for 4.5 ps, cooled it to 1400 K in 9 ps and then to 100 K, and relaxed it. r²SCAN at 500 eV (PAW, Γ point, dipole correction) then relaxed it for up to 12 steps, towards 0.12 eV/Å. Atoms tagged 0 stayed where the potentials put them, and those tagged 2 moved as one body. The undoped stacks' and crystalline oxides' values were calculated beforehand in the DFT code, with the same PAW files. A threshold shift is the vacuum step of a blank, which is the same stack with a layer of HfO₂, less this stack's.", "check_against_measurements": "This method missed its check: for six elements, differences between mean shifts were 0.32 V off, where 0.25 was allowed and predicting no change gives 0.44. That supports a large change's direction, and not its size. The other quantities are unchecked. No measured shift was compared for Ca. No measured shift was compared for Zr.", "limits": "There is no silicon channel, gate metal or fixed charge, and the layer was put at the interface by hand. The potentials have no explicit long-range electrostatics. PET-MAD's energies favour large dipoles more than r²SCAN's do, so it probably exaggerates differences between layers. The slab's free faces can set its gap. The melt's height is fixed by an assumed volume for each oxide, which the added thickness mostly repeats.", "note": "This is one small glass. Its step scatters from glass to glass by 0.6 to 1.2 V, depending on the layer, so only the mean of many is a prediction. A state's shares are as the DFT code divides it among the atoms, and another division would give other shares.", "zero_of_the_shifts": "The blank only adds HfO₂ to HfO₂, which should shift nothing, yet its vacuum step lies 0.26 ± 0.05 V from that of the stack with no layer, for an unknown cause. So the zero of these shifts is unsure by about that much, and those from the blank were mostly more negative than the measured ones.", "threshold_shift_of_all_cells_V": {"mean": -0.482, "standard_error": 0.075, "cells": 127, "mean_from_the_stack_with_no_layer": -0.213}, "r2SCAN": {"vacuum_step_hafnia_less_silica_eV": -1.923, "slab_gap_eV": 3.844, "highest_filled_state_shares": {"O": 0.94, "Si": 0.02, "Hf": 0.01, "Zr": 0.01, "Ca": 0.01}, "lowest_empty_state_shares": {"O": 0.44, "Si": 0.01, "Hf": 0.29, "Zr": 0.22, "Ca": 0.04}, "threshold_shift_V": 0.263, "largest_force_left_eV_per_angstrom": 0.168, "dopants": {"Ca": {"effective_coordination_number": 4.84, "oxygen_bond_angstrom": 2.33, "share_of_its_oxygens_on_Si": 0.33, "share_of_its_oxygens_on_Hf": 0.5}, "Zr": {"effective_coordination_number": 5.15, "oxygen_bond_angstrom": 2.086, "share_of_its_oxygens_on_Si": 0.31, "share_of_its_oxygens_on_Hf": 0.5}}, "Si_O_Si_bridges": 45, "oxygens_on_one_Si": 7, "O_O_bonds": 0}, "structure_from_the_learned_potentials": {"cell_angstrom": [10.5, 10.5, 29.0], "elements": "O O O O O O Si O O O O Si O Si O O O O O O Si Si O O O Si O O Si Si O O Si O O O Si Si O O O Si O Si O Si O O O O O Si Si Si O O Si Si O Si O Si O Si O O O Si O O O Si O Hf Hf O O Hf O Hf Hf O O Hf O O Hf O O O O O Hf Hf Hf O O O O O O Hf O Hf O O O Hf O Hf O Hf Hf Hf O O Hf O O O O O O Hf O O O O O O O O Hf O O O Hf Hf O O Hf Hf O O O O O O Zr O O Zr O O Ca Ca O Ca Zr O Zr O O Ca", "tags": "01110010100100101010101110010100001011001011010001100111001001001101110112221122112222222111111122212222122211122111112121111222112112212122211111111111111111111111", "positions_angstrom": [[5.513, 0.102, 5.653], [9.445, 0.714, 9.883], [0.067, 5.967, 12.153], [9.86, 8.413, 11.93], [1.048, 9.253, 6.417], [4.401, 6.578, 8.542], [4.325, 3.51, 9.811], [0.268, 1.223, 5.612], [4.478, 2.204, 10.804], [9.171, 1.807, 7.598], [7.974, 6.078, 5.484], [4.429, 1.649, 12.38], [6.774, 4.021, 6.462], [9.333, 6.546, 8.226], [8.316, 0.017, 12.119], [2.059, 8.61, 8.73], [2.471, 6.821, 10.77], [5.366, 3.629, 8.544], [9.536, 6.723, 9.816], [2.837, 3.448, 9.104], [5.194, 7.677, 9.483], [8.251, 4.642, 6.263], [4.272, 4.79, 10.838], [0.408, 4.86, 17.909], [2.59, 5.461, 12.979], [6.03, 10.327, 8.667], [4.247, 4.987, 6.499], [6.707, 0.232, 10.069], [10.263, 1.562, 8.751], [2.596, 8.368, 10.238], [8.074, 7.434, 7.671], [4.642, 2.486, 6.245], [9.298, 1.867, 5.978], [9.106, 3.44, 5.541], [0.442, 0.183, 12.909], [2.879, 0.58, 6.152], [9.561, 9.711, 12.846], [1.083, 4.84, 12.605], [4.71, 0.629, 8.127], [7.489, 8.835, 5.557], [5.497, 0.482, 12.692], [4.408, 0.924, 6.537], [1.478, 3.882, 11.385], [1.721, 0.384, 11.856], [7.22, 0.104, 7.614], [3.546, 5.975, 11.693], [5.75, 8.758, 8.43], [9.016, 5.047, 7.652], [2.831, 7.26, 6.596], [1.603, 1.438, 10.644], [1.922, 9.413, 11.258], [1.318, 0.357, 6.532], [1.547, 7.996, 7.323], [1.596, 2.978, 10.074], [6.217, 7.015, 10.512], [8.044, 6.446, 11.953], [7.268, 7.373, 6.238], [4.265, 6.544, 6.919], [6.641, 8.212, 13.077], [5.257, 3.793, 6.931], [1.049, 0.831, 8.069], [6.398, 6.844, 12.208], [5.643, 7.14, 6.277], [7.098, 10.354, 6.002], [2.932, 0.978, 12.771], [4.17, 8.661, 10.286], [0.276, 7.023, 7.606], [8.041, 0.937, 10.735], [4.637, 6.884, 12.399], [0.237, 3.034, 9.235], [8.124, 0.929, 5.34], [9.454, 6.906, 11.43], [3.672, 2.272, 18.812], [0.426, 1.976, 23.229], [0.427, 7.231, 23.227], [5.679, 3.129, 23.651], [7.543, 9.362, 17.845], [3.033, 7.103, 15.42], [9.18, 8.38, 23.652], [9.178, 9.816, 22.124], [0.283, 0.633, 19.507], [9.253, 9.844, 19.973], [2.172, 8.378, 23.654], [7.426, 7.232, 23.232], [7.426, 0.726, 21.643], [3.926, 0.726, 21.641], [2.177, 4.565, 22.131], [5.677, 8.38, 23.66], [9.177, 5.938, 23.601], [3.782, 4.843, 17.917], [2.093, 2.784, 16.273], [0.399, 7.713, 17.836], [5.633, 8.581, 17.326], [2.107, 8.847, 17.866], [7.546, 0.318, 19.295], [0.793, 10.466, 17.672], [7.43, 3.453, 21.836], [3.927, 5.978, 21.646], [0.43, 5.969, 21.648], [7.64, 4.431, 18.181], [0.428, 3.443, 21.838], [3.926, 7.228, 23.232], [5.674, 0.688, 23.598], [2.176, 9.813, 22.122], [5.582, 4.798, 20.034], [0.427, 8.693, 21.829], [2.179, 5.936, 23.602], [5.678, 4.569, 22.126], [1.744, 5.724, 15.672], [3.921, 0.517, 19.541], [8.972, 9.522, 14.339], [5.676, 9.817, 22.128], [9.18, 4.567, 22.13], [7.279, 5.92, 19.522], [2.259, 7.415, 19.49], [8.871, 7.054, 18.986], [2.224, 3.561, 18.072], [5.728, 10.236, 19.984], [2.175, 3.125, 23.659], [5.711, 7.216, 19.136], [3.927, 3.451, 21.841], [0.816, 2.509, 19.097], [2.114, 4.899, 19.943], [3.908, 6.162, 19.397], [0.549, 4.05, 13.898], [9.176, 0.686, 23.596], [3.928, 8.7, 21.843], [0.426, 0.719, 21.644], [8.266, 4.205, 14.934], [5.922, 3.792, 15.983], [7.426, 5.979, 21.648], [9.336, 6.421, 15.874], [8.926, 7.852, 17.188], [9.177, 3.128, 23.656], [5.675, 5.938, 23.6], [5.741, 9.371, 15.567], [7.427, 1.982, 23.225], [0.504, 6.28, 19.44], [7.426, 8.7, 21.841], [2.175, 0.684, 23.594], [3.926, 1.978, 23.227], [9.43, 3.468, 18.637], [4.008, 9.87, 17.943], [6.973, 7.073, 16.744], [7.799, 2.431, 11.142], [6.426, 5.507, 13.316], [3.705, 7.455, 17.313], [7.388, 1.433, 14.569], [7.586, 2.57, 16.056], [8.982, 1.766, 19.529], [9.592, 2.908, 16.674], [6.68, 5.594, 15.262], [2.129, 10.135, 19.921], [4.712, 2.904, 13.329], [3.6, 3.99, 14.881], [1.265, 0.65, 15.504], [2.145, 8.934, 15.799], [5.536, 3.434, 18.238], [6.761, 9.982, 13.88], [9.311, 4.871, 20.085], [10.332, 4.711, 15.671], [4.665, 6.067, 15.219], [6.923, 1.623, 17.862], [7.03, 3.31, 12.909]]}, "structure_after_r2SCAN": {"cell_angstrom": [10.5, 10.5, 29.0], "elements": "O O O O O O Si O O O O Si O Si O O O O O O Si Si O O O Si O O Si Si O O Si O O O Si Si O O O Si O Si O Si O O O O O Si Si Si O O Si Si O Si O Si O Si O O O Si O O O Si O Hf Hf O O Hf O Hf Hf O O Hf O O Hf O O O O O Hf Hf Hf O O O O O O Hf O Hf O O O Hf O Hf O Hf Hf Hf O O Hf O O O O O O Hf O O O O O O O O Hf O O O Hf Hf O O Hf Hf O O O O O O Zr O O Zr O O Ca Ca O Ca Zr O Zr O O Ca", "tags": "01110010100100101010101110010100001011001011010001100111001001001101110112221122112222222111111122212222122211122111112121111222112112212122211111111111111111111111", "positions_angstrom": [[5.513, 0.102, 5.653], [9.481, 0.663, 9.877], [0.08, 5.987, 12.205], [9.855, 8.404, 12.016], [1.048, 9.253, 6.417], [4.401, 6.578, 8.542], [4.315, 3.558, 9.785], [0.268, 1.223, 5.612], [4.452, 2.258, 10.771], [9.171, 1.807, 7.598], [7.974, 6.078, 5.484], [4.362, 1.71, 12.326], [6.774, 4.021, 6.462], [9.333, 6.546, 8.226], [8.32, -0.017, 12.135], [2.059, 8.61, 8.73], [2.43, 6.853, 10.716], [5.366, 3.629, 8.544], [9.538, 6.735, 9.831], [2.837, 3.448, 9.104], [5.174, 7.699, 9.461], [8.251, 4.642, 6.263], [4.324, 4.871, 10.769], [0.419, 5.443, 17.388], [2.67, 5.405, 12.83], [6.03, 10.327, 8.667], [4.247, 4.987, 6.499], [6.738, 0.162, 10.075], [10.263, 1.562, 8.751], [2.585, 8.406, 10.229], [8.074, 7.434, 7.671], [4.642, 2.486, 6.245], [9.298, 1.867, 5.978], [9.106, 3.44, 5.541], [0.388, 0.24, 12.864], [2.879, 0.58, 6.152], [9.561, 9.712, 12.912], [1.145, 4.838, 12.526], [4.71, 0.629, 8.127], [7.489, 8.835, 5.557], [5.313, 0.422, 12.51], [4.408, 0.924, 6.537], [1.442, 3.91, 11.282], [1.671, 0.422, 11.827], [7.22, 0.104, 7.614], [3.555, 6.048, 11.601], [5.75, 8.758, 8.43], [9.016, 5.047, 7.652], [2.831, 7.26, 6.596], [1.583, 1.442, 10.59], [1.939, 9.441, 11.286], [1.318, 0.357, 6.532], [1.547, 7.996, 7.323], [1.581, 2.976, 10.016], [6.225, 7.079, 10.493], [8.036, 6.443, 11.959], [7.268, 7.373, 6.238], [4.265, 6.544, 6.919], [6.708, 8.187, 13.169], [5.257, 3.793, 6.931], [1.049, 0.831, 8.069], [6.359, 6.926, 12.16], [5.643, 7.14, 6.277], [7.098, 10.354, 6.002], [2.828, 1.122, 12.761], [4.157, 8.695, 10.254], [0.276, 7.023, 7.606], [8.074, 0.884, 10.708], [4.544, 7.085, 12.305], [0.216, 3.044, 9.196], [8.124, 0.929, 5.34], [9.457, 6.908, 11.452], [3.735, 2.903, 18.435], [0.445, 2.645, 22.691], [0.446, 7.9, 22.689], [5.698, 3.798, 23.113], [7.564, 9.984, 17.311], [3.198, 7.591, 15.061], [9.199, 9.05, 23.114], [9.196, 10.485, 21.585], [0.32, 1.249, 18.972], [9.303, 10.453, 19.447], [2.19, 9.047, 23.115], [7.445, 7.901, 22.694], [7.445, 1.396, 21.105], [3.944, 1.396, 21.102], [2.195, 5.234, 21.592], [5.696, 9.049, 23.122], [9.196, 6.607, 23.063], [3.847, 5.415, 17.434], [2.348, 3.312, 15.922], [0.368, 8.295, 17.142], [5.626, 9.16, 17.135], [2.08, 9.426, 17.328], [7.593, 0.896, 18.821], [0.866, 11.094, 17.139], [7.449, 4.122, 21.298], [3.945, 6.647, 21.107], [0.448, 6.638, 21.11], [7.708, 5.04, 17.62], [0.447, 4.113, 21.3], [3.945, 7.898, 22.694], [5.692, 1.358, 23.059], [2.194, 10.483, 21.584], [5.648, 5.47, 19.493], [0.445, 9.362, 21.291], [2.198, 6.605, 23.064], [5.697, 5.238, 21.588], [1.716, 6.333, 15.165], [3.93, 1.113, 19.027], [9.021, 9.529, 14.454], [5.695, 10.486, 21.59], [9.199, 5.236, 21.591], [7.311, 6.638, 18.85], [2.148, 8.048, 18.978], [8.958, 7.751, 18.484], [2.298, 4.161, 17.672], [5.745, 10.792, 19.423], [2.193, 3.795, 23.12], [5.642, 7.93, 18.84], [3.946, 4.121, 21.303], [0.841, 3.13, 18.654], [2.149, 5.528, 19.432], [3.864, 6.782, 18.893], [0.636, 4.027, 13.806], [9.194, 1.355, 23.058], [3.946, 9.369, 21.305], [0.445, 1.388, 21.106], [8.346, 4.542, 14.463], [6.073, 4.206, 15.6], [7.444, 6.648, 21.11], [9.065, 6.804, 15.384], [8.934, 8.486, 16.479], [9.196, 3.797, 23.118], [5.694, 6.607, 23.062], [5.529, 9.596, 15.231], [7.446, 2.652, 22.687], [0.411, 6.954, 18.869], [7.444, 9.369, 21.303], [2.194, 1.353, 23.056], [3.944, 2.648, 22.688], [9.459, 4.067, 18.188], [3.978, 10.475, 17.428], [6.99, 7.536, 16.666], [7.829, 2.387, 11.049], [6.206, 5.565, 13.129], [3.714, 7.982, 17.002], [7.371, 1.58, 14.314], [7.682, 2.942, 15.636], [9.006, 2.362, 19.043], [9.656, 3.394, 16.277], [6.877, 6.047, 14.995], [2.142, 10.769, 19.42], [4.766, 2.903, 13.28], [3.94, 4.431, 14.64], [1.581, 1.367, 15.038], [2.311, 9.43, 15.316], [5.608, 4.017, 17.821], [6.642, 10.156, 13.713], [9.312, 5.533, 19.552], [10.345, 5.208, 15.27], [4.862, 6.569, 15.063], [6.937, 2.199, 17.44], [7.021, 3.57, 12.603]]}, "run_times": ["melt and quench of 2 cells with the learned potential PET-MAD, 64 runs (164 atoms): 1,963 to 5,732 s each on 4 vCPUs (AMD EPYC, Intel Xeon).", "r²SCAN relaxation, 127 runs (164 atoms): 104 to 916 s each on 16 vCPUs (AMD EPYC, Intel Xeon).", "HSE06 single point, 4 runs (164 atoms): 477 to 692 s each on 16 vCPUs (AMD EPYC, Intel Xeon)."]}